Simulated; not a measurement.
{"formula": "Tl2Pu2Br7", "space_group": "Cmmm", "property": "magnetic ground state among collinear orders", "method": {"name": "r²SCAN+U (U = 1 eV on Pu)", "program": "dft", "known_error": "Our tests don't give its error for the magnetic order of a compound of Np or Pu, and it can choose the wrong order, or give one to a crystal that really has none."}, "notes": ["The moments are spins alone, and a site's is that within a sphere whose radius is about 0.4 of its atom's shortest bond.", "The values with spin–orbit coupling rest on a further run, with no atom moved and the spins started along c. All the others leave it out. A small change in an actinide's spin doesn't show that the coupling matters little.", "The polarisation is averaged over about 0.1 eV.", "The moments on plutonium are the spins alone, without the orbital moment, which opposes the spin and is usually as large or larger. The real moments on plutonium, and their order, may be quite different, and in many such metals they vanish. With five 5f electrons plutonium's real moment is about 1 μB at most, and with six it is zero, so a larger spin here doesn't mean a larger real moment."], "caution": "Some of these results are doubtful; see the notes after them.", "structure": {"cell": {"a": 9.315, "b": 11.177, "c": 7.578}, "sites": [["Tl", "4g", 0.2734, 0, 0], ["Pu", "4j", 0, 0.2229, 0.5], ["Br", "2c", 0.5, 0, 0.5], ["Br", "4k", 0, 0, 0.263], ["Br", "8m", 0.25, 0.25, 0.2515]], "relaxed_in": "r²SCAN+U (U = 1 eV on Pu)", "starting_structure": "a calculated one from the Alexandria database"}, "values": {"magnetic_order": "ferromagnetic", "kind_of_order_is_decided_in_this_method": false, "net_moment_μB_per_formula_unit": 11.0, "magnetisation_T": 0.32, "site_moments_μB": {"Pu": 5.25}, "spin_polarisation_at_fermi_level_percent": 100, "whole_band_gap_of_the_insulating_spin_eV": 3.84, "with_spin_orbit": {"sizes_of_spin_moments_μB": {"Pu": 5.1}, "net_spin_moment_μB_per_formula_unit": 10.73}, "without_it_on_the_same_k_points": {"sizes_of_spin_moments_μB": {"Pu": 5.25}, "net_spin_moment_μB_per_formula_unit": 11.0}, "list_of_orders": [{"order": "parallel spins", "energy_meV_per_magnetic_atom": 0}, {"order": "spins opposed in none of the Pu–Pu pairs at 4.70 Å, none at 4.98 Å, none at 6.20 Å and all at 7.58 Å", "energy_meV_per_magnetic_atom": 0.1}, {"order": "spins opposed in none of the Pu–Pu pairs at 4.70 Å, all at 4.98 Å, all at 6.20 Å and none at 7.58 Å", "energy_meV_per_magnetic_atom": 4.2}, {"order": "spins opposed in none of the Pu–Pu pairs at 4.70 Å, all at 4.98 Å, all at 6.20 Å and all at 7.58 Å", "energy_meV_per_magnetic_atom": 4.3}]}, "ground_state": {"method": "r²SCAN+U", "program": "dft", "energy_above_hull_meV_per_atom": 27}, "notes_on_the_results": {"notes": ["By their coarse meshes of k-points, the list's energies can be several meV off.", "The magnetic order is undecided, since the lowest states are too close to rank with confidence. One of them has opposed spins and no net moment, and the values are for another. The pairs that Br bridges at over 140° are Pu–Br–Pu at 6.20 Å (180°).", "This is the lowest state found from 13 collinear starts. The list's distances and energies, per Pu, are from rougher runs with fewer k-points, on the structure relaxed from parallel spins. With the full k-points, and relaxed only where that promised a gain, the best other state lies 0.1 meV per Pu higher. The list leaves out further states, from +7.1 up.", "The electrons with a U may settle in several states, and this is the lowest that a search found in this cell.", "It is a half-metal, with its gap in the minority spin.", "The crystal comes out as a metal with its U, which suits insulators: a U favours moments, and an order of charges or orbitals that would open a gap can be missed."]}}